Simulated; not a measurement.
{"formula": "C18H36La2O18S6", "space_group": "P-1", "property": "electric field gradients and quadrupole couplings", "method": {"name": "r²SCAN+rVV10", "program": "dft", "known_error": "In our tests on 74 crystals, 83 quadrupole couplings of various elements lay typically 10% from the measured ones, and within 25% four times in five, though small ones can be far off."}, "notes": ["The gradients are for atoms at rest. Vzz is the tensor's principal value of largest size. A coupling is the size of eQVzz/h, for the isotope's tabulated quadrupole moment Q (Stone, IAEA, INDC(NDS)-0833, 2021). A site's number counts its element's sites in the structure's order.", "Our tests had no ²H. Where water or a CH₃, NH₃ or NH₄ group turns, a measured coupling is an average, and can be far smaller.", "The remaining notes are on the crystal's structure and ground state.", "The gap in r²SCAN+rVV10 is typically 20 to 30% too narrow, by our tests."], "caution": "Some of these results are doubtful; see the notes after them.", "values": {"sites": {"La": {"Vzz_1e21_V_per_m2": 5.75, "asymmetry": 0.7, "Vzz_axis": "at 69° to its shortest bond (to O)", "isotope": "139La", "quadrupole_coupling_size_MHz": 28.6, "highest_NQR_line_MHz": 5.82}, "H1": {"Vzz_1e21_V_per_m2": 2.7, "asymmetry": 0.03, "isotope": "2H", "quadrupole_coupling_size_MHz": 0.186, "highest_NQR_line_MHz": 0.141}, "H2": {"Vzz_1e21_V_per_m2": 2.64, "asymmetry": 0.03, "isotope": "2H", "quadrupole_coupling_size_MHz": 0.182, "highest_NQR_line_MHz": 0.138}, "H3": {"Vzz_1e21_V_per_m2": 2.7, "asymmetry": 0.04, "isotope": "2H", "quadrupole_coupling_size_MHz": 0.187, "highest_NQR_line_MHz": 0.142}, "H4": {"Vzz_1e21_V_per_m2": 2.7, "asymmetry": 0.03, "isotope": "2H", "quadrupole_coupling_size_MHz": 0.187, "highest_NQR_line_MHz": 0.142}, "H5": {"Vzz_1e21_V_per_m2": 2.64, "asymmetry": 0.04, "isotope": "2H", "quadrupole_coupling_size_MHz": 0.182, "highest_NQR_line_MHz": 0.139}, "H6": {"Vzz_1e21_V_per_m2": 2.72, "asymmetry": 0.04, "isotope": "2H", "quadrupole_coupling_size_MHz": 0.188, "highest_NQR_line_MHz": 0.143}, "H7": {"Vzz_1e21_V_per_m2": 2.7, "asymmetry": 0.03, "isotope": "2H", "quadrupole_coupling_size_MHz": 0.186, "highest_NQR_line_MHz": 0.141}, "H8": {"Vzz_1e21_V_per_m2": 2.7, "asymmetry": 0.03, "isotope": "2H", "quadrupole_coupling_size_MHz": 0.186, "highest_NQR_line_MHz": 0.141}, "H9": {"Vzz_1e21_V_per_m2": 2.76, "asymmetry": 0.04, "isotope": "2H", "quadrupole_coupling_size_MHz": 0.191, "highest_NQR_line_MHz": 0.145}, "H10": {"Vzz_1e21_V_per_m2": 3.35, "asymmetry": 0.1, "isotope": "2H", "quadrupole_coupling_size_MHz": 0.231, "highest_NQR_line_MHz": 0.179}, "H11": {"Vzz_1e21_V_per_m2": 3.46, "asymmetry": 0.13, "isotope": "2H", "quadrupole_coupling_size_MHz": 0.239, "highest_NQR_line_MHz": 0.187}, "H12": {"Vzz_1e21_V_per_m2": 2.98, "asymmetry": 0.12, "isotope": "2H", "quadrupole_coupling_size_MHz": 0.206, "highest_NQR_line_MHz": 0.161}, "H13": {"Vzz_1e21_V_per_m2": 3.53, "asymmetry": 0.11, "isotope": "2H", "quadrupole_coupling_size_MHz": 0.244, "highest_NQR_line_MHz": 0.19}, "H14": {"Vzz_1e21_V_per_m2": 2.71, "asymmetry": 0.02, "isotope": "2H", "quadrupole_coupling_size_MHz": 0.187, "highest_NQR_line_MHz": 0.141}, "H15": {"Vzz_1e21_V_per_m2": 3.43, "asymmetry": 0.14, "isotope": "2H", "quadrupole_coupling_size_MHz": 0.237, "highest_NQR_line_MHz": 0.186}, "H16": {"Vzz_1e21_V_per_m2": 2.62, "asymmetry": 0.06, "isotope": "2H", "quadrupole_coupling_size_MHz": 0.181, "highest_NQR_line_MHz": 0.138}, "H17": {"Vzz_1e21_V_per_m2": 3.44, "asymmetry": 0.09, "isotope": "2H", "quadrupole_coupling_size_MHz": 0.238, "highest_NQR_line_MHz": 0.184}, "H18": {"Vzz_1e21_V_per_m2": 2.66, "asymmetry": 0.02, "isotope": "2H", "quadrupole_coupling_size_MHz": 0.184, "highest_NQR_line_MHz": 0.139}, "C1": {"Vzz_1e21_V_per_m2": 3.9, "asymmetry": 0.38}, "C2": {"Vzz_1e21_V_per_m2": 2.18, "asymmetry": 0.31}, "C3": {"Vzz_1e21_V_per_m2": 2.25, "asymmetry": 0.42}, "C4": {"Vzz_1e21_V_per_m2": 4.08, "asymmetry": 0.3}, "C5": {"Vzz_1e21_V_per_m2": 3.81, "asymmetry": 0.36}, "C6": {"Vzz_1e21_V_per_m2": 2.49, "asymmetry": 0.35}, "C7": {"Vzz_1e21_V_per_m2": 2.4, "asymmetry": 0.33}, "C8": {"Vzz_1e21_V_per_m2": 2.21, "asymmetry": 0.38}, "C9": {"Vzz_1e21_V_per_m2": 2.56, "asymmetry": 0.39}, "O1": {"Vzz_1e21_V_per_m2": -12.2, "asymmetry": 0.4, "isotope": "17O", "quadrupole_coupling_size_MHz": 7.54, "highest_NQR_line_MHz": 2.2}, "O2": {"Vzz_1e21_V_per_m2": 10.7, "asymmetry": 0.97, "isotope": "17O", "quadrupole_coupling_size_MHz": 6.64, "highest_NQR_line_MHz": 1.77}, "O3": {"Vzz_1e21_V_per_m2": -11.0, "asymmetry": 0.93, "isotope": "17O", "quadrupole_coupling_size_MHz": 6.8, "highest_NQR_line_MHz": 1.82}, "O4": {"Vzz_1e21_V_per_m2": -12.7, "asymmetry": 0.52, "isotope": "17O", "quadrupole_coupling_size_MHz": 7.85, "highest_NQR_line_MHz": 2.25}, "O5": {"Vzz_1e21_V_per_m2": -13.6, "asymmetry": 0.57, "isotope": "17O", "quadrupole_coupling_size_MHz": 8.43, "highest_NQR_line_MHz": 2.4}, "O6": {"Vzz_1e21_V_per_m2": -12.3, "asymmetry": 0.41, "isotope": "17O", "quadrupole_coupling_size_MHz": 7.63, "highest_NQR_line_MHz": 2.22}, "O7": {"Vzz_1e21_V_per_m2": -13.5, "asymmetry": 0.78, "isotope": "17O", "quadrupole_coupling_size_MHz": 8.37, "highest_NQR_line_MHz": 2.3}, "O8": {"Vzz_1e21_V_per_m2": -11.8, "asymmetry": 0.85, "isotope": "17O", "quadrupole_coupling_size_MHz": 7.29, "highest_NQR_line_MHz": 1.98}, "O9": {"Vzz_1e21_V_per_m2": -12.9, "asymmetry": 0.86, "isotope": "17O", "quadrupole_coupling_size_MHz": 8.01, "highest_NQR_line_MHz": 2.17}, "S1": {"Vzz_1e21_V_per_m2": -26.5, "asymmetry": 0.62, "isotope": "33S", "quadrupole_coupling_size_MHz": 44.5, "highest_NQR_line_MHz": 23.7}, "S2": {"Vzz_1e21_V_per_m2": -25.9, "asymmetry": 0.62, "isotope": "33S", "quadrupole_coupling_size_MHz": 43.4, "highest_NQR_line_MHz": 23.1}, "S3": {"Vzz_1e21_V_per_m2": -25.1, "asymmetry": 0.65, "isotope": "33S", "quadrupole_coupling_size_MHz": 42.2, "highest_NQR_line_MHz": 22.5}}}, "structure": {"cell": {"a": 8.07, "b": 8.529, "c": 13.413, "alpha": 103.35, "beta": 94.94, "gamma": 116.42}, "sites": [["La", "2i", 0.0405, 0.2734, 0.4967], ["H", "2i", -0.013, 0.3323, 0.9765], ["H", "2i", 0.0157, 0.265, 0.7941], ["H", "2i", 0.0521, 0.2427, 0.0707], ["H", "2i", 0.1793, 0.7022, 0.8287], ["H", "2i", 0.2055, 0.3735, 0.2278], ["H", "2i", 0.2439, 0.2894, 0.7928], ["H", "2i", 0.3217, 0.5468, 0.9878], ["H", "2i", 0.286, 0.8815, 0.7722], ["H", "2i", 0.2897, 0.9092, 0.0049], ["H", "2i", 0.2894, 0.902, 0.3334], ["H", "2i", 0.3385, 0.0908, 0.5654], ["H", "2i", 0.3565, 0.1783, 0.4342], ["H", "2i", 0.3709, 0.045, 0.2686], ["H", "2i", 0.3987, 0.4408, 0.0662], ["H", "2i", 0.4123, 0.9686, 0.6086], ["H", "2i", 0.4438, 0.5396, 0.2777], ["H", "2i", 0.4779, 0.3608, 0.5259], ["H", "2i", 0.469, 0.8865, 0.0771], ["C", "2i", 0.0229, 0.0335, 0.6946], ["C", "2i", 0.099, 0.1929, 0.7942], ["C", "2i", 0.0951, 0.3009, 0.0069], ["C", "2i", 0.2447, 0.5859, 0.3583], ["C", "2i", 0.2345, 0.6154, 0.6812], ["C", "2i", 0.2862, 0.4735, 0.0464], ["C", "2i", 0.3008, 0.5219, 0.2583], ["C", "2i", 0.2886, 0.7608, 0.785], ["C", "2i", 0.4406, 0.9763, 0.0404], ["O", "2i", 0.0211, 0.1248, 0.3016], ["O", "2i", 0.0086, 0.067, 0.6073], ["O", "2i", 0.1236, 0.612, 0.6066], ["O", "2i", 0.1742, 0.6923, 0.3656], ["O", "2i", 0.2729, 0.5219, 0.4303], ["O", "2i", 0.2898, 0.498, 0.6714], ["O", "2i", 0.2995, 0.9766, 0.5837], ["O", "2i", 0.351, 0.254, 0.5008], ["O", "2i", 0.3797, 0.0293, 0.3386], ["S", "2i", 0.0893, 0.112, 0.9083], ["S", "2i", 0.2847, 0.6342, 0.1617], ["S", "2i", 0.4793, 0.1777, 0.143]], "relaxed_in": "r²SCAN+rVV10", "starting_structure": "a measured one from the Crystallography Open Database"}, "ground_state": {"method": "r²SCAN+rVV10", "program": "dft", "energy_above_hull_meV_per_atom": 95, "magnetic_order": "none"}, "notes_on_the_results": {"notes": ["Where the asymmetry is near 1, Vzz's sign and axis say little.", "The remaining notes are on the crystal's structure and ground state.", "The crystal's relaxation moved far from the starting structure."]}, "run_times": {"this_property": ["r²SCAN+rVV10 single point with electric field gradients (80 atoms, 75 k-points): 50 s on 16 vCPUs (AMD EPYC)."]}}